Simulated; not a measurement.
{"formula": "YCu2AlSi", "space_group": "I4mm", "property": "plasma frequency and Fermi velocity", "method": {"name": "r²SCAN", "program": "The DFT code and BoltzTraP2 26.3.1", "known_error": "In our tests on 28 metals, its plasma frequencies missed the measured ones by 13% in the median and were mostly too high, most of all in the magnets Fe and FeSn, at 1.7 and 2.6 times the measured."}, "notes": ["BoltzTraP2 interpolated the bands from 264 irreducible k-points. The sums over the Fermi surface are at 300 K, without spin–orbit coupling. The plasma frequency is Drude's, unscreened. All electrons are taken to have one mean free path λ, which isn't calculated. Correlations that make electrons heavier are left out."], "values": {"plasma_frequency_eV": 5.93, "rms_fermi_velocity_1e5_m_per_s": 8.53, "resistivity_times_mean_free_path_1e-16_ohm_m2": 12.3, "lowest_plasma_frequency_eV": 5.45, "highest_plasma_frequency_eV": 6.79, "resistivity_times_mean_free_path_along_best_axis_1e-16_ohm_m2": 9.65, "resistivity_times_mean_free_path_along_worst_axis_1e-16_ohm_m2": 14.3}, "structure": {"cell": {"a": 4.043, "c": 10.025}, "sites": [["Y", "2a", 0, 0, 0], ["Cu", "4b", 0, 0.5, 0.2408], ["Al", "2a", 0, 0, 0.374], ["Si", "2a", 0, 0, 0.6196]], "relaxed_in": "r²SCAN", "starting_structure": "a calculated one from the Open Quantum Materials Database"}, "ground_state": {"method": "r²SCAN", "program": "dft", "energy_above_hull_meV_per_atom": 53, "magnetic_order": "none"}, "notes_on_the_results": {"notes": ["The plasma frequency is 5.45 eV in the ab plane and 6.79 along c, with a root mean square of 5.93. On their own k-mesh, these sums have 0.30 states per eV and atom at the Fermi level.", "The resistivity times λ is 14.3 × 10⁻¹⁶ Ω m² in the ab plane and 9.65 along c, with a harmonic mean of 12.3."]}, "run_times": {"this_property": ["r²SCAN single point with band energies, 3 runs (5 atoms, 512 k-points): from 6 s (bands at 89 k-points) to 20 s (bands at 320 k-points) on 4 vCPUs (AMD EPYC), summing to 45 s.", "BoltzTraP2, band interpolation and Boltzmann transport, 2 runs (5 atoms, 3 bands): 6 s (89 irreducible k-points) and 12 s (264 irreducible k-points) on 4 vCPUs (AMD EPYC).", "Together these used 4.2 vCPU-minutes."]}}